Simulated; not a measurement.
{"formula": "BaCaZr8(PO4)12", "space_group": "P-1", "property": "spin–orbit splittings at the band edges", "method": {"name": "r²SCAN with spin–orbit coupling", "program": "dft", "known_error": "In our tests on 11 semiconductors with no atom heavier than tellurium, r²SCAN's split-off energies were typically 5% under the measured ones (in Carrier and Wei, arXiv:cond-mat/0403409), while its gaps are usually too narrow, and its spin splittings have had only one test against measurement (Sakano et al., arXiv:1205.3005)."}, "notes": ["The bands, and so the gap, were made self-consistent with spin–orbit coupling, with no atom moved.", "The crystal has an inversion, which with time reversal keeps every level twofold, so no band's spins are split.", "But for a few atoms, the crystal's cell is nearly 2 copies of a smaller one. The smaller cell's bands and phonon branches are folded into this one's zone, so a gap may be direct, or a state or mode lie at Γ, only by that folding.", "Coordinates of k are in the reciprocal axes of the conventional cell.", "The remaining notes are on the crystal's structure and ground state.", "The gap in r²SCAN is typically 20 to 30% too narrow, by our tests."], "values": {"r²SCAN_gap_without_the_coupling_eV": 5.1, "r²SCAN_gap_with_the_coupling_eV": 5.09, "valence_top_at": "Γ", "conduction_bottom_at": "zone-boundary point k = (0.5, −0.5, 0)", "valence_spin_splitting_meV": 0, "valence_spin_splitting_coefficient_α_eV_Å": 0, "conduction_spin_splitting_meV": 0, "conduction_spin_splitting_coefficient_α_eV_Å": 0}, "structure": {"cell": {"a": 8.738, "b": 9.309, "c": 12.754, "alpha": 94.99, "beta": 90, "gamma": 90.07}, "sites": [["Ba", "1a", 0, 0, 0], ["Ca", "1h", 0.5, 0.5, 0.5], ["Zr", "2i", -0.0012, 0.2839, 0.3542], ["Zr", "2i", 0.0038, 0.3029, 0.8442], ["Zr", "2i", 0.4954, 0.7953, 0.3559], ["Zr", "2i", 0.5014, 0.7929, 0.8571], ["P", "2i", 0.1354, 0.3455, 0.1073], ["P", "2i", 0.1496, 0.6311, 0.3953], ["P", "2i", 0.2187, 0.0033, 0.7519], ["P", "2i", 0.2919, 0.5045, 0.7391], ["P", "2i", 0.3506, 0.8579, 0.1082], ["P", "2i", 0.3613, 0.1454, 0.3931], ["O", "2i", 0.0422, 0.2685, 0.1876], ["O", "2i", 0.0509, 0.6874, 0.4884], ["O", "2i", 0.0948, 0.2767, -0.0036], ["O", "2i", 0.0944, 0.5055, 0.1126], ["O", "2i", 0.0936, 0.0933, 0.812], ["O", "2i", 0.1003, 0.7069, 0.2989], ["O", "2i", 0.138, 0.4676, 0.3726], ["O", "2i", 0.1436, 0.8895, 0.6755], ["O", "2i", 0.1824, 0.8106, 0.0932], ["O", "2i", 0.1872, 0.5798, 0.6656], ["O", "2i", 0.19, 0.1623, 0.3757], ["O", "2i", 0.2008, 0.3954, 0.7975], ["O", "2i", 0.3066, 0.3291, 0.1262], ["O", "2i", 0.3151, 0.9339, 0.8342], ["O", "2i", 0.314, 0.1034, 0.6882], ["O", "2i", 0.3201, 0.6656, 0.42], ["O", "2i", 0.354, 0.023, 0.1167], ["O", "2i", 0.3687, 0.6137, 0.8184], ["O", "2i", 0.4151, 0.423, 0.6698], ["O", "2i", 0.3949, 0.9859, 0.4064], ["O", "2i", 0.4118, 0.7977, 0.2083], ["O", "2i", 0.4111, 0.24, 0.4932], ["O", "2i", 0.445, 0.7982, 0.0136], ["O", "2i", 0.4537, 0.1982, 0.3025]], "relaxed_in": "r²SCAN", "starting_structure": "a calculated one from the Materials Project"}, "ground_state": {"method": "r²SCAN", "program": "dft", "energy_above_hull_meV_per_atom": 2, "magnetic_order": "none"}, "notes_on_the_results": {"notes": ["Without the coupling, neither edge is a threefold level that lies clear of the other bands, so no split-off energy is given."]}, "run_times": {"this_property": ["r²SCAN+SOC single point with band energies (70 atoms, 12 k-points, with a search for the band edges over many further k-points): 2.2 min on 16 vCPUs (Intel Xeon)."]}}